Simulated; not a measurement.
{"series": "Core levels of the products of the adsorption of chlorinating gases on bare Pd(111)", "what_changes": "the gas", "about": "These values are gathered from the members' own records, and the series may have further members that aren't given here. A pair of members is compared in the methods that have both. The methods disagree on it if two put it in opposite orders, each by more than any stated margin, and it's otherwise too close to tell if one is within that margin. Signs are counted likewise. A percentage is null where the mean size is within the margin. Agreement between methods doesn't show that they're right.", "quantities": [{"quantity": "Cl 2p3/2 binding energy from the Fermi level, in eV", "methods_and_checks": ["Plane-wave PAW DFT in VASP 6.6.1, as the difference of total energies with and without a core hole, corrected on a surface for the hole's periodic images. Each functional takes the same structure, which r²SCAN+rVV10 in our DFT code relaxed, mostly from a learned potential's proposal. Each element's binding energies are tied to one measured line, so the functionals' agreement on their size shows little, and it's their changes between members that test them. The runs have a frozen core, and on our test molecules r²SCAN's 2p shifts of Al, Si, P and S were on average 6 to 7% larger than all-electron PySCF's, by up to 0.6 eV, and some metals' were off by as large a share or more. A small shift whose initial- and final-state parts nearly cancel can be off by a larger one. A member with unlike atoms of an element gives the sort that its note names. Unless the quantity names an element, that atom can be of another element from one member to the next, as the one that binds comes first. Outside metals each face has its own zero, its vacuum level, so a change of binding energy between faces includes that of their potentials, and spectra wouldn't show it as it stands. Members can differ in their site and coverage, and their own records have the known errors."], "members": [{"member": "HCl", "note": "2p3/2 of Cl, bonded to 3 Pd of the surface", "r²SCAN": 197.94, "RPBE": 198.04, "PBEsol": 198.08}, {"member": "Cl2", "note": "2p3/2 of Cl, bonded to 3 Pd of the surface", "r²SCAN": 198.01, "RPBE": 198.12, "PBEsol": 198.16}], "agreement": {"margin": 0.1, "all methods": {"on_each_member's_sign": {"agree": 2, "disagree": 0}, "on_each_pair's_order": {"agree": 0, "disagree": 0, "too_close_to_tell": 1}}, "RPBE against r²SCAN": {"on_each_member's_sign": {"agree": 2, "disagree": 0}, "on_each_pair's_order": {"agree": 0, "disagree": 0, "too_close_to_tell": 1}, "mean_difference": 0.105, "mean_absolute_difference_as_percent_of_the_mean_size": 0.1, "mean_absolute_difference_in_changes_between_members_as_percent_of_their_mean_size": null}, "PBEsol against r²SCAN": {"on_each_member's_sign": {"agree": 2, "disagree": 0}, "on_each_pair's_order": {"agree": 0, "disagree": 0, "too_close_to_tell": 1}, "mean_difference": 0.145, "mean_absolute_difference_as_percent_of_the_mean_size": 0.1, "mean_absolute_difference_in_changes_between_members_as_percent_of_their_mean_size": null}}}, {"quantity": "shift of the named atom's line from the free molecule's, in eV", "methods_and_checks": ["Plane-wave PAW DFT in VASP 6.6.1, as the difference of total energies with and without a core hole, corrected on a surface for the hole's periodic images. Each functional takes the same structure, which r²SCAN+rVV10 in our DFT code relaxed, mostly from a learned potential's proposal. Each element's binding energies are tied to one measured line, so the functionals' agreement on their size shows little, and it's their changes between members that test them. The runs have a frozen core, and on our test molecules r²SCAN's 2p shifts of Al, Si, P and S were on average 6 to 7% larger than all-electron PySCF's, by up to 0.6 eV, and some metals' were off by as large a share or more. A small shift whose initial- and final-state parts nearly cancel can be off by a larger one. A member with unlike atoms of an element gives the sort that its note names. Unless the quantity names an element, that atom can be of another element from one member to the next, as the one that binds comes first. Outside metals each face has its own zero, its vacuum level, so a change of binding energy between faces includes that of their potentials, and spectra wouldn't show it as it stands. Members can differ in their site and coverage, and their own records have the known errors."], "members": [{"member": "HCl", "note": "2p3/2 of Cl, bonded to 3 Pd of the surface; counted from free HCl's Cl bonded to H", "r²SCAN": -4.17, "RPBE": -4.28, "PBEsol": -3.91}, {"member": "Cl2", "note": "2p3/2 of Cl, bonded to 3 Pd of the surface; counted from free Cl2's Cl bonded to Cl", "r²SCAN": -4.63, "RPBE": -4.64, "PBEsol": -4.35}], "agreement": {"margin": 0.1, "all methods": {"on_each_member's_sign": {"agree": 2, "disagree": 0}, "on_each_pair's_order": {"agree": 1, "disagree": 0}}, "RPBE against r²SCAN": {"on_each_member's_sign": {"agree": 2, "disagree": 0}, "on_each_pair's_order": {"agree": 1, "disagree": 0}, "mean_difference": -0.06, "mean_absolute_difference_as_percent_of_the_mean_size": 1.4, "mean_absolute_difference_in_changes_between_members_as_percent_of_their_mean_size": 21.7}, "PBEsol against r²SCAN": {"on_each_member's_sign": {"agree": 2, "disagree": 0}, "on_each_pair's_order": {"agree": 1, "disagree": 0}, "mean_difference": 0.27, "mean_absolute_difference_as_percent_of_the_mean_size": 6.1, "mean_absolute_difference_in_changes_between_members_as_percent_of_their_mean_size": 4.3}}}, {"quantity": "shift from the substrate's own line, of a surface atom that the species has changed, in eV", "methods_and_checks": ["Plane-wave PAW DFT in VASP 6.6.1, as the difference of total energies with and without a core hole, corrected on a surface for the hole's periodic images. Each functional takes the same structure, which r²SCAN+rVV10 in our DFT code relaxed, mostly from a learned potential's proposal. Each element's binding energies are tied to one measured line, so the functionals' agreement on their size shows little, and it's their changes between members that test them. The runs have a frozen core, and on our test molecules r²SCAN's 2p shifts of Al, Si, P and S were on average 6 to 7% larger than all-electron PySCF's, by up to 0.6 eV, and some metals' were off by as large a share or more. A small shift whose initial- and final-state parts nearly cancel can be off by a larger one. A member with unlike atoms of an element gives the sort that its note names. Unless the quantity names an element, that atom can be of another element from one member to the next, as the one that binds comes first. Outside metals each face has its own zero, its vacuum level, so a change of binding energy between faces includes that of their potentials, and spectra wouldn't show it as it stands. Members can differ in their site and coverage, and their own records have the known errors."], "members": [{"member": "HCl", "note": "3d5/2 of surface Pd bonded to 9 Pd, and to Cl of the species", "r²SCAN": -0.05, "RPBE": -0.07, "PBEsol": -0.07}, {"member": "Cl2", "note": "3d5/2 of surface Pd bonded to 9 Pd, and to Cl of the species", "r²SCAN": -0.07, "RPBE": -0.08, "PBEsol": -0.08}], "agreement": {"margin": 0.1, "all methods": {"on_each_member's_sign": {"agree": 0, "disagree": 0, "too_close_to_tell": 2}, "on_each_pair's_order": {"agree": 0, "disagree": 0, "too_close_to_tell": 1}}, "RPBE against r²SCAN": {"on_each_member's_sign": {"agree": 0, "disagree": 0, "too_close_to_tell": 2}, "on_each_pair's_order": {"agree": 0, "disagree": 0, "too_close_to_tell": 1}, "mean_difference": -0.015, "mean_absolute_difference_as_percent_of_the_mean_size": null, "mean_absolute_difference_in_changes_between_members_as_percent_of_their_mean_size": null}, "PBEsol against r²SCAN": {"on_each_member's_sign": {"agree": 0, "disagree": 0, "too_close_to_tell": 2}, "on_each_pair's_order": {"agree": 0, "disagree": 0, "too_close_to_tell": 1}, "mean_difference": -0.015, "mean_absolute_difference_as_percent_of_the_mean_size": null, "mean_absolute_difference_in_changes_between_members_as_percent_of_their_mean_size": null}}}]}